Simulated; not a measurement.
{"formula": "NbCoRhPd", "space_group": "Pmmm", "property": "altermagnetism and spin splitting", "method": {"name": "r²SCAN", "program": "dft", "known_error": "Its classing of a given order agreed with a second analysis for all 137 antiferromagnets in our tests, so it is as sure as the calculated order and structure."}, "notes": ["The remaining notes are on the crystal's structure and ground state.", "r²SCAN puts the magnetic metals Cr, Fe and Co too low in energy beside many of their compounds, so one that has been made can seem unstable, most of all where that element is among its competing phases.", "r²SCAN can give a metal moments that are too large, or that the real one lacks, and can choose the wrong order."], "structure": {"cell": {"a": 3.748, "b": 3.827, "c": 3.926}, "sites": [["Nb", "1a", 0, 0, 0], ["Co", "1d", 0.5, 0, 0.5], ["Rh", "1f", 0.5, 0.5, 0], ["Pd", "1g", 0, 0.5, 0.5]], "relaxed_in": "r²SCAN", "starting_structure": "a calculated one from the Alexandria database"}, "values": {"is_altermagnet": false, "largest_spin_moment_within_a_sphere_μB": 1.62}, "ground_state": {"method": "r²SCAN", "program": "dft", "energy_above_hull_meV_per_atom": 64, "magnetic_order": "antiferromagnetic"}, "notes_on_the_results": {"notes": ["In the calculated order, spins are parallel out to 3.75 Å, and opposed in all of the Co–Co pairs at 3.83 Å and in none at 3.93 Å. The real crystal's pattern can be another.", "It isn't an altermagnet, since a translation takes one spin's atoms to the other's, which makes the two spins' bands the same at every k-point. None of the orders that were searched is one."]}}